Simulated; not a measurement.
{"formula": "Li8CoO6", "space_group": "P6_3cm", "property": "lattice thermal conductivity", "of": {"temperature_K": 300}, "method": {"name": "the phonons' Boltzmann equation with three-phonon, four-phonon and isotope scattering but none by spins, and wave-like tunnelling between branches, on forces from r²SCAN+U", "program": "The DFT code, phono3py 4.13 and FourPhonon 1.3, with our own scripts for the force constants", "known_error": "In our test of r²SCAN near 300 K on 44 crystals that are bonded in three dimensions, it lay typically 13% above single crystals' measured values and 50% above polycrystals', and one in ten was off by a factor of 2. None of those was a metal or a magnet, or held hydrogen."}, "notes": ["The crystal is taken as perfectly ordered, and any mixing of its elements on one kind of site, as in a solid solution, would usually lower the conductivity, and greatly if their masses differ widely.", "The conductivity is a mean over directions, for the perfect lattice as it is at 0 K, whether or not that survives to this temperature.", "The force constants were fitted to the forces in 48 randomly displaced supercells, with Born charges found by perturbation theory with PBEsol+U, on the crystal as relaxed in that, with a U of 3.32 eV on Co.", "The forces are those of the ferromagnetic state that was calculated, at 0 K. Heat that the spins carry is left out, and so is their scattering of phonons. That scattering would lower the lattice's part, above all where the spins are disordered. In our test at 300 K, MnF₂, MnO and MnTe, and NiO and Fe₂O₃ with a U, came out at 0.7 to 1.4 times their measured conductivities, but Cr₂O₃ at 3.4 times.", "The strongest bonds set the cubic forces' share, which says little of a loosely held atom.", "The carriers' medians are weighted by the heat that each mode carries, and that of the free path needn't be the product of the other two. These medians follow whichever modes still carry the heat, so more scattering can raise them.", "Branches are counted from the lowest at each wavevector.", "The phonons' mesh has 147 wavevectors, and a listed mode's share of the heat is that of all its equivalent wavevectors together. The modes nearest Γ also stand for the longer waves that the mesh misses, so their shares, and those of the lowest frequencies, depend on the mesh.", "Tunnelling between branches is in the conductivity, and is left out of the shares of the heat and of the medians.", "An element's sites are numbered in the order in which the structure lists them.", "The heat capacity and the diffusivity too are the vibrations' alone.", "Wavevectors q are in the reciprocal axes of the conventional cell.", "The remaining notes are on the crystal's structure and ground state.", "In our tests on oxides, the gap in r²SCAN with a U missed measured ones by 0.5 eV on average, and was about as often too wide as too narrow.", "r²SCAN+U can choose the wrong magnetic order, or give one to a crystal that really has none."], "values": {"conductivity_W_per_m_K": 6.9, "conductivity_by_axis_W_per_m_K": {"a": 7.1, "b": 7.1, "c": 6.6}, "isotopically_pure_conductivity_W_per_m_K": 7.0, "conductivity_in_100_nm_grains_W_per_m_K": 4.9, "conductivity_by_axis_within_one_100_nm_grain_W_per_m_K": {"a": 5.2, "b": 5.2, "c": 4.5}, "frequency_below_which_heat_is_carried_in_100_nm_grains_cm-1": {"50%": 100, "90%": 217}, "percent_of_heat_by_the_lowest_three_branches_in_100_nm_grains": 65, "lattice_thermal_diffusivity_mm2_per_s": 2.2, "isochoric_heat_capacity_MJ_per_m3_K": 3.21, "heat_carriers": {"median_free_path_nm": null, "median_speed_km_per_s": 4.3, "median_lifetime_ps": null, "percent_of_heat_capacity_that_carries_half_the_heat": null}, "frequency_below_which_heat_is_carried_cm-1": {"50%": 87, "90%": 151}, "percent_of_heat_by_frequency_cm-1": {"0 to 50": 24, "50 to 100": 37, "100 to 150": 29, "150 to 200": 4, "200 to 250": 1, "250 to 300": 1, "over 300": 5}, "percent_of_heat_by_branch": {"1": 25, "2": 33, "3": 15, "4": 7, "5": 11, "6": 1, "7 to 90": 9}, "modes_that_carry_the_most_heat": [{"branch": 2, "at": "q = (1/7, 0, 0)", "equivalent_wavevectors": 6, "frequency_cm-1": 47, "speed_km_per_s": 4.7, "lifetime_ps": null, "percent_of_heat": null}, {"branch": 5, "at": "q = (1/7, 0, 1/3)", "equivalent_wavevectors": 12, "frequency_cm-1": 107, "speed_km_per_s": 6.7, "lifetime_ps": null, "percent_of_heat": null}, {"branch": 3, "at": "q = (1/7, 0, 0)", "equivalent_wavevectors": 6, "frequency_cm-1": 75, "speed_km_per_s": 7.1, "lifetime_ps": null, "percent_of_heat": null}, {"branch": 2, "at": "q = (1/7, 0, 1/3)", "equivalent_wavevectors": 12, "frequency_cm-1": 65, "speed_km_per_s": 4.3, "lifetime_ps": null, "percent_of_heat": null}, {"branch": 1, "at": "q = (1/7, 0, 0)", "equivalent_wavevectors": 6, "frequency_cm-1": 44, "speed_km_per_s": 4.4, "lifetime_ps": null, "percent_of_heat": null}, {"branch": 1, "at": "q = (0, 0, 1/3)", "equivalent_wavevectors": 2, "frequency_cm-1": 48, "speed_km_per_s": 4.5, "lifetime_ps": null, "percent_of_heat": null}, {"branch": 2, "at": "q = (0, 0, 1/3)", "equivalent_wavevectors": 2, "frequency_cm-1": 48, "speed_km_per_s": 4.5, "lifetime_ps": null, "percent_of_heat": null}, {"branch": 1, "at": "q = (1/7, 0, 1/3)", "equivalent_wavevectors": 12, "frequency_cm-1": 63, "speed_km_per_s": 4.2, "lifetime_ps": null, "percent_of_heat": null}], "heat_capacity_weighted_anharmonic_linewidth_percent_of_frequency": 2.4, "cubic_forces_at_classical_thermal_displacements_percent_of_harmonic": 24, "four_phonon_percent_of_heat_carrying_phonons_scattering": 5, "tunnelling_percent_of_conductivity": 11}, "structure": {"cell": {"a": 5.475, "c": 10.711}, "sites": [["Li", "4b", "1/3", "2/3", 0], ["Li", "6c", 0.3135, 0, 0.139], ["Li", "6c", 0.3912, 0, 0.7788], ["Co", "2a", 0, 0, 0.4106], ["O", "2a", 0, 0, 0.2395], ["O", "4b", "1/3", "2/3", 0.1902], ["O", "6c", 0.3123, 0, 0.9575]], "relaxed_in": "r²SCAN+U (U = 2.3 eV on Co)", "starting_structure": "a calculated one from the Materials Project"}, "ground_state": {"method": "r²SCAN+U", "program": "dft", "energy_above_hull_meV_per_atom": 26, "magnetic_order": "ferromagnetic"}, "notes_on_the_results": {"notes": ["The conductivity along c may not be converged, since the mesh of phonons has no more wavevectors along c than the coarser one that checks it.", "In a piezoelectric crystal single modes' lifetimes are sensitive to the dynamical quadrupoles, which are left out. So the listed modes have no lifetimes or shares of the heat, and only the speed is given for the carriers.", "The conductivity would be 5% higher without four-phonon scattering, and unchanged in the relaxation-time approximation.", "Our own correction for the longest sound waves, which phono3py's mesh samples poorly, gives 19% of the conductivity.", "The grains' walls are taken to scatter every phonon. The conductivity in grains includes 0.74 W/(m K) of tunnelling, which was calculated again with the walls' scattering added to the modes' widths. The values by axis within one grain include tunnelling.", "Tunnelling isn't calculated again for the mean values without four-phonon scattering and with one isotope of each element, but is held at 0.74 W/(m K).", "By the fitted force constants, the lowest optical mode at Γ is 120 cm⁻¹, moving the atoms mostly perpendicular to c, with 48% of its kinetic energy on Co and 42% on O (41% on O3); and the lowest mode of the waves that double the cell, at A, is 71 cm⁻¹, moving the atoms mostly perpendicular to c, with 45% of its kinetic energy on O (25% on O3 and 13% on O2), 31% on Co and 24% on Li. A mode can be low because its atoms are heavy, so these shares needn't show which atom is held most loosely.", "A separate calculation of its harmonic spectrum, by frozen waves, found no imaginary mode at its own wavevectors."]}, "run_times": {"this_property": ["Drawing of randomly displaced supercells: 3 s on 4 vCPUs (AMD EPYC).", "r²SCAN+U single point, 52 runs (spin-polarised): from 19 s (90 atoms, 2×2×2 k-mesh) to 86 s (150 atoms, 12 k-points) on 16 vCPUs (AMD EPYC), summing to 41 min.", "PBEsol+U single point, 3 runs (30 atoms, spin-polarised): from 11 s (75 k-points) to 73 s (192 k-points) on 4 vCPUs, summing to 2.1 min.", "PBEsol+U relaxation, 2 runs (30 atoms, spin-polarised): 21 s (75 k-points, 6 steps) and 27 s (81 k-points, 2 steps) on 4 vCPUs.", "PBEsol+U single point with band energies (30 atoms, 196 k-points, bands at 61 k-points, spin-polarised): 4 s on one H100 GPU.", "PBEsol+U single point with band energies (30 atoms, 196 k-points, bands at 8 k-points, spin-polarised): 32 s on 4 vCPUs (Intel Xeon 6975P-C).", "PBEsol+U DFPT permittivity and Born charges with their ground state (30 atoms, 108 k-points, further k-points of its own for the field's response, spin-polarised): 40 s on 16 vCPUs (AMD EPYC).", "phono3py and FourPhonon, phonon Boltzmann transport with three-phonon scattering and randomly sampled four-phonon processes, after a fit of force constants to given forces (30 atoms, 147 three-phonon q-points): 5.3 min on 16 vCPUs (Intel Xeon).", "Together these used 13 vCPU-hours and 4 s of an H100."]}}